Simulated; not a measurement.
{"formula": "Cd2NiTeO6", "space_group": "P2_1/c", "property": "orbital make-up of the electronic states", "method": {"name": "r²SCAN+U (U = 2.4 eV on Ni), with Löwdin's projections of the states", "program": "our DFT code", "known_error": "In our tests on eleven compounds of Cr to Ni, VASP's U, which acts on other orbitals than our DFT code's, gave the d states 1 to 9 points more of the valence edge, in one made the lowest empty state another band's, and moved the d states' centre up by up to 0.4 eV and the anion's p down by up to 0.6 in the five where those were compared, while another choice of orbitals often changes a share by 10 to 60% of itself."}, "notes": ["Our DFT code projects the states on free atoms' orbitals, made orthogonal by Löwdin's method, and our own script averages over energy, so counts and shares are approximate.", "A shell's centre is the mean energy of the middle 80% of its filled states, over all its element's atoms, and its marks are the means around their 10% and 90% points. Its count includes its share of the bonds, so a formally empty shell has one too.", "What a shell has below the lowest energy that is counted, as in the 2s bands of N, O and F, is left out, so its count can be short.", "In our tests against measurement (in arXiv:1505.05245 and arXiv:2007.11150), r²SCAN put the d states of Zn and Cd 1.6 to 3.2 eV too high.", "Energies are from the valence-band top, and states are counted down to −12 eV, or −17 for Cd 4d and Te 5s. A shell may have gaps between its marks, so its centre is a mean and needn't be a level. Weight in a distant band can pull a mark far out, and the centre too.", "The U lowers the filled states of the shell that it acts on and raises the empty ones, so these figures depend on its size.", "The shares of the highest filled and the lowest empty state are means over any states that are degenerate with them. Those within 0.3 eV can differ, since a flatter band nearby can outweigh that state.", "These states are calculated without spin–orbit coupling, which would split Te 5p.", "The remaining notes are on the crystal's structure and ground state.", "In our tests on oxides of divalent Mn or Ni, the gap in r²SCAN with a U was mostly too narrow, by up to 1.8 eV.", "r²SCAN+U can choose the wrong magnetic order, or give one to a crystal that really has none."], "caution": "Some of these results are doubtful; see the notes after them.", "structure": {"cell": {"a": 5.38, "b": 5.49, "c": 9.4, "beta": 124.59}, "sites": [["Cd", "4e", 0.2339, 0.0465, 0.747], ["Ni", "2a", 0, 0, 0], ["Te", "2d", 0.5, 0, 0.5], ["O", "4e", 0.1581, 0.194, 0.448], ["O", "4e", 0.2521, 0.7123, 0.4392], ["O", "4e", 0.368, 0.0434, 0.2615]], "relaxed_in": "r²SCAN+U (U = 2.4 eV on Ni)", "starting_structure": "a calculated one from the Alexandria database"}, "values": {"filled_shells": {"Cd 4d": {"electrons_per_atom": 9.9, "centre_eV": -6.37, "lower_mark_eV": -7.0, "upper_mark_eV": -4.6}, "Ni 3d": {"electrons_per_atom": 8.2, "centre_eV": -2.6, "lower_mark_eV": -5.0, "upper_mark_eV": -0.8}, "Te 5s": {"electrons_per_atom": 0.7, "centre_eV": -9.7, "lower_mark_eV": -10.0, "upper_mark_eV": -7.3}, "Te 5p": {"electrons_per_atom": 1.2, "centre_eV": -5.51, "lower_mark_eV": -7.1, "upper_mark_eV": -2.9}, "O 2p": {"electrons_per_atom": 5.2, "centre_eV": -2.56, "lower_mark_eV": -6.2, "upper_mark_eV": -0.5}}, "shares_within_0.3_eV_of_the_valence_band_top_percent": {"O 2p": 81, "Ni 3d": 13, "Cd 4d": 4, "the rest": 2}, "shares_within_0.3_eV_of_the_conduction_band_bottom_percent": {"O 2p": 16, "Te 5s": 13, "the rest": 71}, "shares_of_the_highest_filled_state_percent": {"O 2p": 78, "Ni 3d": 18, "Cd 4d": 3, "the rest": 1}, "shares_of_the_lowest_empty_state_percent": {"Te 5s": 13, "O 2p": 11, "the rest": 76}}, "ground_state": {"method": "r²SCAN+U", "program": "our DFT code", "energy_above_hull_meV_per_atom": 9, "magnetic_order": "antiferromagnetic"}, "notes_on_the_results": {"notes": ["The rest of the states lies in shells that aren't named, such as most elements' outer s, or in no orbital, as between the atoms. At the conduction-band bottom it is so large that the named shells are a poor description. Most metals' empty p shells aren't projected on, so their neighbours' counts and shares take in part of that weight."]}, "run_times": {"this_property": ["Our DFT code, r²SCAN+U single point with density of states (40 atoms, 4×4×4 k-mesh, 448-point k-mesh for the density of states, spin-polarised): 6.1 min on 16 vCPUs (Intel Xeon)."]}}